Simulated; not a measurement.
{"formula": "PdRe2O8", "space_group": "P-3", "property": "refractive index and optical absorption", "method": {"name": "r²SCAN+rVV10 by independent particles, moved to HSE06's gap, without excitons, local fields, phonons or spin–orbit coupling", "program": "dft", "known_error": "We have no test on magnets, and in our tests on 54 other crystals with direct gaps over 1.2 eV, it missed the refractive index measured below the gap by 3% on average."}, "notes": ["In a magnet one shift for all transitions is crude, and those within an ion's own shell, which colour many such crystals, are missing. Local fields would lower the index and the absorption most for light polarised perpendicular to its layers. In our tests on four layered semiconductors, that index less the one within the layers was 0.2 to 0.6 too high, so a large birefringence may be half the real one, and a small one many times too small or of the wrong sign. If p, d or f levels of Re form a band edge, spin–orbit coupling mixes them, which can brighten a weak or forbidden transition, though not one that parity forbids, and can shrink the spread between polarisations.", "Spin–orbit coupling, which is left out, may change the gap and this spectrum.", "The onsets share the error of HSE06's gap. In our one test on a magnet of a 4d or 5d metal HSE06's gap was about 2 eV wider than the measured one, and in 44 magnetic insulators of 3d metals it missed by 0.7 eV on average.", "Coordinates of k are in the reciprocal axes of the conventional cell.", "The remaining notes are on the crystal's structure and ground state.", "Without a U, the gap in r²SCAN+rVV10 of a compound with moments on an open d shell can be several times too narrow.", "r²SCAN+rVV10 can choose the wrong magnetic order, or give one to a crystal that really has none."], "caution": "The crystal's structure or ground state is in some doubt; see the notes after the results.", "structure": {"cell": {"a": 5.338, "c": 7.121}, "sites": [["Pd", "1a", 0, 0, 0], ["Re", "2d", "1/3", "2/3", 0.2608], ["O", "2d", "1/3", "2/3", 0.4998], ["O", "6g", 0.0433, 0.344, 0.1791]], "relaxed_in": "r²SCAN+rVV10", "starting_structure": "a guess, made by putting other elements into another crystal's structure, and relaxing or resizing it with learned potentials"}, "values": {"refractive_index_at_long_wavelengths": 2.04, "electronic_permittivity": 4.17, "refractive_index_at_589_nm": 2.11, "refractive_index_at_589_nm_by_polarisation": {"across c": 2.12, "along c": 2.09}, "birefringence_at_long_wavelengths": 0.012, "birefringence_at_589_nm": 0.031, "abbe_number": 19, "onset_of_direct_absorption_at_1_per_μm_eV": 3.67, "onset_above_band_gap_eV": 0.87, "onset_of_direct_absorption_at_10_per_μm_eV": 3.8, "direct_absorption_at_589_nm_per_μm": 0, "efficiency_of_an_ideal_solar_cell_0.5_μm_thick_by_direct_absorption_percent": 0.5}, "ground_state": {"method": "r²SCAN+rVV10", "program": "dft", "energy_above_hull_meV_per_atom": 19, "magnetic_order": "ferromagnetic", "kind_of_order_is_decided_in_this_method": false}, "notes_on_the_results": {"notes": ["Every transition is moved up by 1.47 eV, which makes the least direct gap 3.67 eV, as in HSE06. The band gap in HSE06 is 2.80 eV, and without a phonon or the flip of a spin nothing is absorbed between the two.", "The transition across r²SCAN+rVV10's least direct gap, at a point near k = (0.09, 0.18, 0.03), is weak: its Kane energy 2|p|²/m is 0.12 eV, as a mean over polarisations (0.16 across c and 0.02 along c). The first transition at that point whose mean Kane energy is 1 eV or more lies 2.15 eV higher.", "Some polarisation reaches 1 per μm at 3.67 eV, and at 3.85 eV all of them do, a spread of 0.18 eV. By axis, it is first reached at 3.67 eV across c and 3.85 eV along c.", "Up to 11 eV, the mean ε₂, smoothed by 0.1 eV, has peaks of 1.5 at 3.9 eV, 4.8 at 5.0 eV, 5.8 at 6.9 eV and 4.6 at 8.8 eV.", "Sunlight (AM1.5G) offers 3.1 mA/cm² above the band gap of 2.80 eV, of which a film 500 nm thick on a mirror, with no reflection at its front, absorbs 0.2 by direct transitions. With only the radiative loss of a perfect absorber with that gap, a film's efficiency would be 0.5%.", "The remaining notes are on the crystal's structure and ground state.", "The magnetic order is undecided, since the lowest states are too close to rank with confidence.", "The gap depends on the order: in r²SCAN+rVV10 and on the same k-points, another state, with opposed spins and no net moment, has a gap that is 0.06 eV wider."]}, "run_times": {"this_property": ["HSE06 single point with band energies (11 atoms, 48 k-points, bands at 4 k-points, spin-polarised): 50 s on 16 vCPUs (Intel Xeon).", "r²SCAN+rVV10 single point with independent-particle optics (11 atoms, 294 k-points, 101 bands, k·p interpolation between the k-points, spin-polarised): 17 s on 16 vCPUs (AMD EPYC).", "r²SCAN+rVV10 single point with independent-particle optics (11 atoms, 294 k-points, 1 k-point for the optics, 32 empty bands, spin-polarised): 20 s on 16 vCPUs (Intel Xeon).", "Together these used 23 vCPU-minutes."]}}